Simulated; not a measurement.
{"formula": "Sc2Pd6Al", "space_group": "R-3m", "property": "electric field gradients and quadrupole couplings", "method": {"name": "r²SCAN", "program": "our DFT code", "known_error": "In our tests on 74 crystals, 83 quadrupole couplings of various elements lay typically 10% from the measured ones, and within 25% four times in five, though small ones can be far off."}, "notes": ["The gradients are for atoms at rest. Vzz is the tensor's principal value of largest size. A coupling is the size of eQVzz/h, for the isotope's tabulated quadrupole moment Q (Stone, IAEA, INDC(NDS)-0833, 2021).", "The gradient at Pd is what is left of large parts that cancel. In our repeats of gradients over 0.3 × 10²¹ V/m² that passed our other checks, our DFT code's and VASP's sizes differed by over a quarter at 3 of 36 sites of Pd and 12 of 55 of Pt."], "caution": "Some of these results are doubtful; see the notes after them.", "structure": {"cell": {"a": 5.513, "c": 17.13}, "sites": [["Sc", "6c", 0, 0, 0.2791], ["Pd", "18h", 0.1632, 0.8368, 0.5654], ["Al", "3a", 0, 0, 0]], "relaxed_in": "r²SCAN", "starting_structure": "a guess, made by putting other elements into a known structure and scaling its cell"}, "values": {"sites": {"Sc": {"Vzz_1e21_V_per_m2": 1.74, "asymmetry": 0.0, "isotope": "45Sc", "quadrupole_coupling_size_MHz": 9.28, "highest_NQR_line_MHz": 1.99}, "Pd": {"Vzz_1e21_V_per_m2": -9.44, "asymmetry": 0.08, "isotope": "105Pd", "quadrupole_coupling_size_MHz": 151, "highest_NQR_line_MHz": 45.1}, "Al": {"Vzz_1e21_V_per_m2": -2.86, "asymmetry": 0.0, "Vzz_axis": "along c", "isotope": "27Al", "quadrupole_coupling_size_MHz": 10.1, "highest_NQR_line_MHz": 3.04}}}, "ground_state": {"method": "r²SCAN", "program": "our DFT code", "energy_above_hull_meV_per_atom": 142, "magnetic_order": "none"}, "notes_on_the_results": {"notes": ["By Löwdin's projections, Al's p orbital along the axis of Vzz holds 0.85 electrons, and the two across it 0.75 each on average. These counts move charge from anions to cations, so they compare only between sites with like neighbours, and to about 0.03 electron. In our tests an imbalance of under 0.2 electron followed the gradient poorly.", "At Sc and Pd, a coarser mesh of k-points may change the gradient by up to a quarter, or by 0.04 × 10²¹ V/m² where it is small."]}, "run_times": {"this_property": ["Our DFT code, r²SCAN single point with electric field gradients, 2 runs (9 atoms): 8 s (1,600 k-points) and 12 s (2,700 k-points) on 16 vCPUs (AMD EPYC).", "Our DFT code, r²SCAN single point (9 atoms, 675 k-points): 22 s on 4 vCPUs (AMD EPYC).", "Together these used 6.8 vCPU-minutes."]}}